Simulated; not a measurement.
{"formula": "Cs2PaNpS4", "space_group": "P2/m", "property": "magnetic ground state among collinear orders", "method": {"name": "r²SCAN+rVV10", "program": "dft", "known_error": "On compounds of Ce, Yb and the actinides in our tests, it told rightly whether a magnet has a net moment or is an antiferromagnet in 29 of 41, and gave moments to 30 of 43 that have no magnetic order."}, "notes": ["The moments are spins alone, and a site's is that within a sphere whose radius is about 0.4 of its atom's shortest bond.", "The values with spin–orbit coupling rest on a further run, with no atom moved and the spins started along c. All the others leave it out. A small change in an actinide's spin doesn't show that the coupling matters little.", "Few compounds of Pa have been made, so a missing competing phase is likelier than usual.", "A partly filled 5f shell has several states in r²SCAN, and a calculation can end in one that is up to 0.1 eV per atom above the lowest, with another gap and another ranking of the magnetic orders.", "The moments on protactinium and neptunium are the spins alone, without the orbital moment, which opposes the spin and is usually as large or larger. The real moments on protactinium and neptunium, and their order, may be quite different, or they may vanish.", "r²SCAN puts the filled 5f levels of protactinium and neptunium too high and the empty ones too low, which can close a gap.", "r²SCAN+rVV10 can give a metal moments that are too large, or that the real one lacks, and can choose the wrong order."], "caution": "Some of these results are doubtful; see the notes after them.", "values": {"magnetic_order": "antiferromagnetic", "kind_of_order_is_decided_in_this_method": false, "net_moment_μB_per_formula_unit": 0.0, "site_moments_μB": {"Pa": [1.1, -1.1], "Np": [3.72, -3.72]}, "with_spin_orbit": {"sizes_of_spin_moments_μB": {"Pa": 1.02, "Np": 3.57}}, "without_it_on_the_same_k_points": {"sizes_of_spin_moments_μB": {"Pa": 1.1, "Np": 3.72}}, "list_of_orders": [{"order": "the ground state's order (spins opposed in none of the Pa–Pa pairs at 4.07 Å, none of the Np–Pa pairs at 4.10 Å, none of the Pa–Pa pairs at 7.12 Å and all at 8.43 Å)", "energy_meV_per_magnetic_atom": -4.6}, {"order": "parallel spins", "energy_meV_per_magnetic_atom": 0}, {"order": "spins opposed in none of the Pa–Pa pairs at 4.07 Å, half of the Np–Pa pairs at 4.10 Å, all of the Pa–Pa pairs at 7.12 Å and none at 8.43 Å", "energy_meV_per_magnetic_atom": 39}, {"order": "spins opposed in all of the Pa–Pa pairs at 4.07 Å, half of the Np–Pa pairs at 4.10 Å, all of the Pa–Pa pairs at 7.12 Å and none at 8.43 Å", "energy_meV_per_magnetic_atom": 56}]}, "structure": {"cell": {"a": 7.121, "b": 4.072, "c": 8.432, "beta": 105.94}, "sites": [["Cs", "1a", 0, 0, 0], ["Cs", "1e", 0.5, 0.5, 0], ["Pa", "1f", 0, 0.5, 0.5], ["Np", "1g", 0.5, 0, 0.5], ["S", "2m", 0.2249, 0, 0.6875], ["S", "2n", 0.2622, 0.5, 0.3116]], "relaxed_in": "r²SCAN+rVV10", "starting_structure": "a calculated one from the Alexandria database"}, "ground_state": {"method": "r²SCAN+rVV10", "program": "dft", "energy_above_hull_meV_per_atom": 16}, "notes_on_the_results": {"notes": ["By their coarse meshes of k-points, the list's energies can be several meV off.", "The magnetic order is undecided, since the lowest states are too close to rank with confidence. One of them has a net moment of 6.0 μB per formula unit, and the values are for another. Spins are parallel out to 8.20 Å, and opposed in all of the Np–Np pairs at 8.43 Å and in all of the Pa–Pa pairs at 8.43 Å. The spins form alternating (001) layers, 8.1 Å apart.", "This is the lowest state found from ten collinear starts. The list's distances and energies, per Pa or Np atom, are from rougher runs with fewer k-points, on the structure relaxed from parallel spins. With the full k-points, and relaxed only where that promised a gain, this state lies 1.0 meV per Pa or Np atom below parallel spins. Relaxing this order promised next to no gain, so its structure is the one to which the parallel start relaxed. The list leaves out further states, from +51 up."]}}